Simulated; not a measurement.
{"formula": "ZnBeSe2", "space_group": "I-42d", "property": "point defect", "of": {"defect": "V on Zn's site"}, "method": {"name": "r²SCAN supercell at one k-point, searched from several starting structures in PBEsol, corrected for its size, and set against HSE06's band edges", "program": "VASP 6.6.1, with our DFT code for the band edges and the permittivity, and pydefect 0.10.1 for the correction", "known_error": "Twenty-nine levels of Ti to Cu, nearly all in tetrahedral semiconductors, were 0.2 eV from measured ones on average, but both in gaps of over 3.5 eV were 0.8 too high; formation energies were 0.5 eV off for Schottky and Frenkel pairs, nearly all in halides, and a like calculation of neutral oxygen vacancies was 0.8 eV off."}, "notes": ["Charges from +3 to −3 were calculated, in a supercell of 48 atoms whose images lie 10.1 Å apart. There, at one mean-value k-point, away from Γ, VASP relaxed 41 defect structures with PBEsol, and then, with r²SCAN, the best at each charge that the defect held. A relaxation stops, often at its first step in the second functional, once it is predicted to gain under 4 meV more in the first or 8 meV in the second, and that gain is counted. One that runs out of steps may have up to 50 meV left. The size correction (after Kumagai and Oba) uses a static permittivity of 8.6 to 8.7 by axis.", "The remaining notes are on the crystal's structure and ground state.", "The gap in r²SCAN is typically 20 to 30% too narrow, by our tests."], "caution": "Some of these results are doubtful; see the notes after them.", "values": {"host_band_gap_eV": 3.61, "stable_charges": [1, 0, -1, -2], "transition_levels": [{"charges": "+1/0", "above_valence_band_eV": 1.47, "below_conduction_band_eV": 2.14}, {"charges": "0/-1", "above_valence_band_eV": 3.17, "below_conduction_band_eV": 0.44}, {"charges": "-1/-2", "above_valence_band_eV": 3.56, "below_conduction_band_eV": 0.05}], "formation_energy_with_fermi_level_at_valence_band_top_eV": {"+2": 0.12, "+1": -0.2, "0": 1.26, "-1": 4.44, "-2": 7.99, "-3": 12.25}, "formation_energy_with_fermi_level_in_mid_gap_eV": 1.26, "growth_for_these_energies": {"favours_the_defect": "most", "chemical_potentials_from_elements_at_0_K_eV": {"V": -1.14, "Zn": -0.73}, "in_equilibrium_with": ["the phases into which the crystal would decompose, in its place", "solid ZnSe from the Materials Project", "solid VSe from the Materials Project"]}, "unpaired_electrons": {"+1": 2, "0": 3, "-1": 4, "-2": 3}, "capture_of_a_carrier": {"charge_before": 1, "captures": "electron", "zero_phonon_line_eV": 2.14, "relaxation_energy_eV": 0.35, "mean_phonon_energy_meV": 36, "huang_rhys_factor": 9.8, "classical_barrier_to_nonradiative_capture_eV": 2.26, "emission_peak_if_radiative_eV": 1.79, "emission_width_at_300_K_eV": 0.34}}, "structure": {"cell": {"a": 5.434, "c": 10.711}, "sites": [["Zn", "4a", 0, 0, 0], ["Be", "4b", 0, 0, 0.5], ["Se", "8d", 0.2815, 0.25, 0.125]], "relaxed_in": "r²SCAN", "starting_structure": "a calculated one, made by putting other elements into a structure from the Materials Project or the Crystallography Open Database and relaxing it with the learned potential PET-OMat"}, "ground_state": {"method": "r²SCAN", "program": "our DFT code", "energy_above_hull_meV_per_atom": 10, "magnetic_order": "none"}, "notes_on_the_results": {"notes": ["Aligned by the mean electrostatic potential, HSE06's valence-band top lies 0.34 eV below r²SCAN's, and its conduction-band bottom 0.11 eV above r²SCAN's, whose gap is 3.16 eV with the supercell's settings. Unless it is said below, a deep level stays put while those edges move, so its depth changes by that edge's shift.", "At a charge of +1, with two unpaired electrons and 89% of the atoms' spin on one V, it has 4 Se at 2.46 Å, where Zn had 4 Se at 2.45 Å. At a charge of 0, with three unpaired electrons and 94% of the atoms' spin on one V, it has 4 Se at 2.52 to 2.55 Å, where Zn had 4 Se at 2.45 Å. At a charge of −1, with four unpaired electrons and 92% of the atoms' spin on one V, it has 4 Se at 2.55 Å, where Zn had 4 Se at 2.45 Å. At a charge of −2, with three unpaired electrons and 93% of the atoms' spin on one V, it has 1 Zn at 2.50 Å and 4 Se at 2.54 to 2.62 Å, where Zn had 4 Se at 2.45 Å, and one Zn atom has moved 1.4 Å towards the defect's site.", "These energies put the crystal 10 meV per atom above its competing phases of other formulas, which is within the functional's error, so it is taken as level with them, which narrows the chemical potentials' range or fixes them.", "At a charge of +1 the defect can capture an electron from the conduction-band bottom, which frees 2.14 eV. The atoms then move, by 3.2 amu^½ Å in mass-weighted distance, and give 0.35 eV to phonons, so the emission peaks at 1.79 eV. Of that relaxation, 0.10 eV is the correction for the cell's size, mostly for the ions' polarisation beyond it. The motion and its forces are only those within the cell. By the forces that set off that motion, the phonons' mean energy is 36 meV, and so the Huang–Rhys factor is 9.8. That makes the band 0.27 eV wide at half its height in the cold, and 0.34 eV at 300 K. The two states' parabolas cross 2.3 eV up, which is the classical barrier to capture without light. Any error in HSE06's gap passes into these energies. Stiff modes rule the phonons' mean energy, so the Huang–Rhys factor is a lower bound. This isn't the light of a transition within V's own d or f shells, which wasn't calculated. In our tests in GaN, this method's emission peaks were 0.15 to 0.9 eV too low.", "Where V has a partly filled d or f shell, its levels are less sure, since r²SCAN misplaces such a shell. That near the conduction-band bottom, and at so high a charge, (−1/−2) may not lie in the gap at all, given the error of the correction for the cell's size.", "With the Fermi level at the valence-band top, the formation energy is 0.89 eV at a charge of +3. By these runs that charge is never stable, and in a larger cell the defect may not keep it.", "With the Fermi level less than 0.20 eV above the valence-band top its energy is below zero, so it would form until it had pushed the Fermi level back.", "At a charge of −3, where it isn't stable, the last carriers may be the band's own, which only so small a cell holds near the defect. The size correction reaches 1.7 eV, so the energy at a charge of −3 is less sure. The level (−1/−2) lies inside r²SCAN's own conduction band, and would leave the gap if it moved with that edge to HSE06's. Only the nearest neighbours are listed, so longer bonds may be left out. HSE06 often makes so wide a gap too narrow, by a few tenths of an eV or, in the widest, by over 2 eV, so levels may lie further from one edge or both than is given, and one just inside the true gap may be missed. The edges' error also passes into the formation energies of charged states, and of those with a shallow or localised carrier."]}, "run_times": {"this_property": ["Our DFT code, r²SCAN single point (8 atoms, 75 k-points): 7 s on 4 vCPUs (AMD EPYC).", "Our DFT code, HSE06 single point with band energies (8 atoms, 32 k-points, bands at 1 k-point): 26 s on 16 vCPUs (AMD EPYC).", "Our DFT code, r²SCAN single point with band energies (8 atoms, 147 k-points, bands at 4 k-points): 8 s on 4 vCPUs (AMD EPYC).", "Our DFT code, r²SCAN DFPT Γ-point phonons, permittivity and Born charges with their ground state (8 atoms, 75 k-points, further k-points of its own for the field's response): 17 s on 16 vCPUs (AMD EPYC).", "pydefect, finite-size charge corrections, 46 runs: 2 to 3 s each on 4 vCPUs, summing to 1.9 min.", "Its runs, timed or not, include those on the perfect crystal, and any on an element, but not those behind its hull of competing phases."]}}